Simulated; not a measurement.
{"series": "The intrinsic stacking fault on (1 1 1) in zinc-blende Ga(1−x)In(x)Sb", "what_changes": "the composition", "about": "These values are gathered from the members' own records, and the series may have further members that aren't given here. A pair of members is compared in the methods that have both. The methods disagree on it if two put it in opposite orders, each by more than any stated margin, and it's otherwise too close to tell if one is within that margin. Signs are counted likewise. A percentage is null where the mean size is within the margin. Agreement between methods doesn't show that they're right.", "quantities": [{"quantity": "the fault's energy, in mJ/m²", "methods_and_checks": ["r²SCAN relaxed a member in the DFT code, with plane waves and PAW, and any other functional is a single point on that structure, scaled to its own volume but for HSE06 and TASK. The changes from the pure host missed their check against six measured alloys, of Cu, Ag, Ni and Ge. All fell, as measured, but five fell too far, and the median error was 91% (19 mJ/m²). In Cu that can take the energy below zero, where the measured ones stay positive. The one semiconductor was GeSi, whose measured change is within its own error. Real alloys needn't be random."], "members": [{"member": "x = 0", "r2SCAN": 47.8, "HSE06": 42.1, "PBEsol": 44.7}, {"member": "x = 0.25", "note": "Its 3 quasirandom cells span 0.3 mJ/m².", "r2SCAN": 42.7, "HSE06": 38.3, "PBEsol": 41.0}, {"member": "x = 0.5", "note": "Its 3 quasirandom cells span 1.8 mJ/m².", "r2SCAN": 39.0, "HSE06": 35.3, "PBEsol": 38.4}], "agreement": {"margin": 3.0, "all methods": {"on_each_member's_sign": {"agree": 3, "disagree": 0}, "on_each_pair's_order": {"agree": 2, "disagree": 0, "too_close_to_tell": 1}}, "HSE06 against r2SCAN": {"on_each_member's_sign": {"agree": 3, "disagree": 0}, "on_each_pair's_order": {"agree": 2, "disagree": 0, "too_close_to_tell": 1}, "mean_difference": -4.6, "mean_absolute_difference_as_percent_of_the_mean_size": 10.7, "mean_absolute_difference_in_changes_between_members_as_percent_of_their_mean_size": 22.7}, "PBEsol against r2SCAN": {"on_each_member's_sign": {"agree": 3, "disagree": 0}, "on_each_pair's_order": {"agree": 2, "disagree": 0, "too_close_to_tell": 1}, "mean_difference": -1.8, "mean_absolute_difference_as_percent_of_the_mean_size": 4.2, "mean_absolute_difference_in_changes_between_members_as_percent_of_their_mean_size": 28.4}}}]}